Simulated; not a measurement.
{"formula": "C23H18Ag2N12", "space_group": "P1", "property": "effective masses", "method": {"name": "r²SCAN+rVV10 without spin–orbit coupling or phonons, as the bare bands' conductivity masses, averaged over each edge's carriers at 300 K", "program": "The DFT code and BoltzTraP2 26.3.1"}, "notes": ["A carrier's mass is the harmonic mean over directions.", "The distance to the next band is the least at one k-point, among the states within 0.1 eV of the edge.", "A density-of-states mass gives the effective density of states at 300 K, and can lie under the conductivity mass where a band isn't parabolic.", "Values are capped at 50 mₑ. A heavier mass is only rough, and the interpolation's noise can make it far too light.", "Coordinates of k are in the reciprocal axes of the conventional cell.", "The remaining notes are on the crystal's structure and ground state.", "The gap in r²SCAN+rVV10 is typically 20 to 30% too narrow, by our tests."], "caution": "Some of these results are doubtful; see the notes after them.", "structure": {"cell": {"a": 7.672, "b": 8.268, "c": 10.307, "alpha": 105.32, "beta": 94.55, "gamma": 90.81}, "sites": [["Ag", "1a", 0.0104, -0.0051, -0.0057], ["Ag", "1a", 0.1789, 0.1987, 0.6596], ["C", "1a", 0.2102, 0.3764, 0.0049], ["C", "1a", 0.224, 0.6589, 0.9821], ["C", "1a", 0.2536, 0.3431, 0.3728], ["C", "1a", 0.3073, 0.5232, 0.0126], ["C", "1a", 0.3173, 0.1695, 0.3514], ["C", "1a", 0.3744, 0.9424, 0.4343], ["C", "1a", 0.3883, 0.0843, 0.2322], ["C", "1a", 0.4497, 0.8632, 0.3172], ["C", "1a", 0.4396, 0.0065, 0.8302], ["C", "1a", 0.4879, 0.5321, 0.05], ["C", "1a", 0.5725, 0.3812, 0.7325], ["C", "1a", 0.5798, 0.2297, 0.784], ["C", "1a", 0.5956, 0.9604, 0.885], ["C", "1a", 0.7025, 0.6698, 0.5986], ["C", "1a", 0.7373, 0.1785, 0.8356], ["C", "1a", 0.7451, 0.345, 0.3278], ["C", "1a", 0.8027, 0.1269, 0.4181], ["C", "1a", 0.8232, 0.2629, 0.213], ["C", "1a", 0.8764, 0.0388, 0.3011], ["C", "1a", 0.8819, 0.6744, 0.6396], ["C", "1a", 0.939, 0.8653, 0.283], ["C", "1a", 0.9641, 0.5366, 0.6673], ["C", "1a", 0.9793, 0.8215, 0.6495], ["N", "1a", 0.0348, 0.4232, 0.6914], ["N", "1a", 0.0556, 0.9459, 0.6551], ["N", "1a", 0.1315, 0.2534, 1], ["N", "1a", 0.1529, 0.7709, 0.9559], ["N", "1a", 0.309, 0.0948, 0.4515], ["N", "1a", 0.4318, 0.1401, 0.7801], ["N", "1a", 0.4555, 0.9334, 0.2148], ["N", "1a", 0.5545, 0.67, 0.5643], ["N", "1a", 0.6375, 0.5377, 0.0805], ["N", "1a", 0.7362, 0.2773, 0.4312], ["N", "1a", 0.7453, 0.0457, 0.8855], ["N", "1a", 0.8878, 0.1108, 0.1999], ["H", "1a", -0.039, 0.8349, 0.3795], ["H", "1a", 0.2298, 0.3759, 0.2774], ["H", "1a", 0.1335, 0.3556, 0.4242], ["H", "1a", 0.3664, 0.8821, 0.5151], ["H", "1a", 0.3185, 0.9358, 0.8262], ["H", "1a", 0.351, 0.4331, 0.4377], ["H", "1a", 0.391, 0.142, 0.1491], ["H", "1a", 0.441, 0.4303, 0.7356], ["H", "1a", 0.5057, 0.741, 0.3058], ["H", "1a", 0.6011, 0.8549, 0.929], ["H", "1a", 0.6655, 0.4783, 0.7927], ["H", "1a", 0.6062, 0.3515, 0.6277], ["H", "1a", 0.6894, 0.467, 0.3367], ["H", "1a", 0.7971, 0.0722, 0.5028], ["H", "1a", 0.8418, 0.775, 0.2182], ["H", "1a", 0.8591, 0.2478, 0.8372], ["H", "1a", 0.8342, 0.3203, 0.1308], ["H", "1a", 1.0601, 0.851, 0.2327]], "relaxed_in": "r²SCAN+rVV10", "starting_structure": "a measured one from the Crystallography Open Database"}, "values": {"electron_mass_mₑ": "over 50", "electron_masses_by_direction_mₑ": {"at 12° from c": 44, "at 15° from a": "over 50", "at 13° from the normal to the ac plane": "over 50"}, "electron_density_of_states_mass_mₑ": 18, "effective_density_of_conduction_states_at_300_K_per_cm3": 1.9e+21, "conduction_bottom_at": "Γ", "distance_to_the_next_conduction_band_eV": 0.01, "hole_mass_mₑ": 8.6, "hole_masses_by_direction_mₑ": {"at 13° from b": 3.7, "at 14° from the normal to the bc plane": 18, "normal to the ab plane": 42}, "hole_density_of_states_mass_mₑ": 7.0, "effective_density_of_valence_states_at_300_K_per_cm3": 4.6e+20, "valence_top_at": "zone-boundary point k = (0, 0, 0.5)", "distance_to_the_next_valence_band_eV": 0.0}, "ground_state": {"method": "r²SCAN+rVV10", "program": "dft", "energy_above_hull_meV_per_atom": 310, "magnetic_order": "none"}, "notes_on_the_results": {"notes": ["Electrons, whose edge lies at Γ: 43.6 mₑ at 12° from c, 77 at 15° from a and 140 at 13° from the normal to the ac plane, with a harmonic mean of 70. Their density-of-states mass, with all bands and valleys, is 17.7 mₑ. At the edge's own wavevector, the next band lies 0.07 eV higher. Among the states within 0.1 eV of the edge, that vertical distance falls to about 0.01 eV."], "on_the_method": {"known_error": "We have no test on bands as narrow as its electrons' and holes', whose masses depend strongly on the functional, and whose real carriers often hop as small polarons."}}, "run_times": {"this_property": ["r²SCAN+rVV10 single point with band energies, 5 runs (55 atoms, 18 k-points): from 26 s (bands at 20 k-points) to 2.1 min (bands at 320 k-points) on 16 vCPUs (AMD EPYC), summing to 7.3 min.", "BoltzTraP2, band interpolation and Boltzmann transport (55 atoms, 6 bands, 329 irreducible k-points): 7 s on 4 vCPUs (AMD EPYC).", "Together these used 2.0 vCPU-hours."]}}